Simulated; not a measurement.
{"formula": "Ba9Ge4O", "space_group": "I4/m", "property": "band gap under pressure", "method": {"name": "r²SCAN, from cells of slightly less and more volume with the shape and atoms relaxed, at 0 K", "program": "dft", "known_error": "In our tests of r²SCAN on nine mostly stiff crystals without moments, the gap's dE/d ln V was on average 1.0 eV from the measured one and its dE/dP 7 meV per GPa, though a soft crystal's error per GPa can be many times that."}, "caution": "Some of these results are doubtful; see the notes after them.", "structure": {"cell": {"a": 13.491, "c": 5.591}, "sites": [["Ba", "2a", 0, 0, 0], ["Ba", "8h", 0.1204, 0.3543, 0], ["Ba", "8h", 0.3289, 0.607, 0], ["Ge", "8h", 0.0993, 0.7559, 0], ["O", "2b", 0, 0, 0.5]], "relaxed_in": "r²SCAN", "starting_structure": "a calculated one, made by putting other elements into a structure from the Materials Project or the Crystallography Open Database and relaxing it with the learned potential PET-OMat"}, "values": {"gap_slope_with_pressure_meV_per_GPa": 45.3, "gap_slope_with_log_volume_eV": -1.19, "least_direct_gap_slope_with_log_volume_eV": 0.69, "hydrostatic_bulk_modulus_GPa": 26.3}, "ground_state": {"method": "r²SCAN", "program": "dft", "energy_above_hull_meV_per_atom": 31, "band_gap_eV": 0.31, "magnetic_order": "none"}, "notes_on_the_results": {"notes": ["With 1% less and more volume (steps of 0.01 in ln V), and the shape and atoms relaxed, the pressure changes by +0.27 and −0.26 GPa, which is a bulk modulus of 26.3 GPa. Each 1% of volume changes a by 0.40% and c by 0.19%.", "The r²SCAN gap changes by +14 meV when squeezed and by −10 meV when stretched, so dE/d ln V is −1.19 eV and dE/dP is 45.3 meV per GPa.", "The least direct gap changes by −6 meV when squeezed and by +8 meV when stretched, so its dE/d ln V is 0.69 eV and its dE/dP is −26.1 meV per GPa.", "A slope of under 1 eV in the volume is within the method's error, so even its sign is unsure.", "The remaining notes are on the crystal's structure and ground state.", "In r²SCAN, a gap as narrow as this crystal's is often half the real one, or less."]}, "run_times": {"this_property": ["r²SCAN relaxation in a fixed cell, 7 runs (14 atoms, 81 k-points): from 8 s (1 step) to 15 s (4 steps) on 16 vCPUs (AMD EPYC), summing to 78 s.", "r²SCAN single point with band energies, 2 runs (14 atoms, 48 k-points, bands at 19 k-points): 21 to 23 s each on 4 vCPUs (Intel Xeon).", "r²SCAN single point with band energies (14 atoms, 48 k-points, bands at 37 k-points): 9 s on 16 vCPUs (AMD EPYC).", "Together these used 26 vCPU-minutes."]}}